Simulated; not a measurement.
{"formula": "C14H18N12O8Zn", "space_group": "P-1", "property": "relaxed structure and formation energy", "method": {"name": "r²SCAN+rVV10", "program": "dft", "known_error": "On molecular and organic crystals with hydrogen in our tests, none with a Hubbard U, it put 14 formation energies 0.1 eV per atom below their measured enthalpies, and made volumes 5% too small, on average. Its competing phases and elements may have used one too. Put on one zero, their energies agreed within 0.13 meV per atom in nine of ten, but about one magnetic run in fifty ended in another state."}, "notes": ["The hull is built from a list of measured and predicted phases of these elements, in the same method. Most of those were relaxed by a learned potential and then loosely by DFT, which in a few left the potential's cell as it was.", "The formation energy leaves out zero-point energy, which matters with so much hydrogen.", "An organic compound can lie far above the hull and still keep, since its bonds change only over high barriers.", "The groups are judged by their atoms' distances, and leave out bonds to metals.", "A label such as C1 counts that element's sites, in the structure's order.", "The formation energy is relative to hcp Zn, graphite, O₂ molecules, N₂ molecules and H₂ molecules.", "Our list of phases has no other structure of this formula, so none was compared.", "The gap in r²SCAN+rVV10 is typically 20 to 30% too narrow, by our tests."], "values": {"formation_energy_eV_per_atom": -0.332, "energy_above_hull_meV_per_atom": 236, "cohesive_energy_eV_per_atom": 4.71, "band_gap_eV": 2.88, "gap_is_direct": false, "least_direct_gap_eV": 2.93, "density_g_per_cm3": 1.78, "volume_Å3_per_atom": 9.62, "magnetic_order": "none", "covalent_groups_of_non_metals_per_formula_unit": {"C7H5N6O2": 2, "H2O": 4}, "dimensions_of_bonding": 1, "is_polar": false, "nearest_neighbours_Å": {"O–H": 0.97, "C–H": 1.08, "C–O": 1.25, "N–N": 1.31, "C–N": 1.33, "Zn–O": 2.07}, "neighbours": {"Zn": "4 O (2 at 2.07 and 2 at 2.09 Å) and 2 N at 2.20 Å [ZnO₄N₂ octahedron]", "C1, C2 and C3": "1 H at 1.08 Å, 1 N at 1.33 Å and 1 C at 1.39 to 1.40 Å (N–C–C 121 to 122°)", "C4": "1 N at 1.33 Å and 2 C at 1.40 and 1.45 Å", "C5": "2 N at 1.33 and 1.35 Å and 1 C at 1.45 Å", "C6": "2 O at 1.25 and 1.26 Å (127° apart) and 1 C at 1.53 Å", "C7": "2 H at 1.09 Å (110° apart), 1 N at 1.45 Å and 1 C at 1.53 Å (N–C–C 112°)", "O1": "2 H at 0.99 and 1.00 Å (110° apart) and 1 Zn at 2.07 Å", "O2": "1 C at 1.25 Å", "O3": "1 C at 1.26 Å and 1 Zn at 2.09 Å (C–O–Zn 130°)", "O4": "2 H at 0.97 Å (106° apart)", "N1": "2 C at 1.33 Å (118° apart) and 1 Zn at 2.20 Å", "N2": "2 C at 1.33 Å (116° apart)", "N3 and N4": "1 N at 1.31 to 1.32 Å and 1 C at 1.33 to 1.35 Å (N–N–C 102 to 106°)", "N5": "2 N at 1.32 and 1.33 Å and 1 C at 1.45 Å", "N6": "2 N at 1.31 and 1.33 Å (106° apart)", "H1, H3, H5, H7 and H9": "1 C at 1.08 to 1.09 Å", "H2 and H4": "1 O at 0.99 to 1.00 Å, facing 1 O at 1.63 to 1.72 Å (O–H···O 157 to 172°)", "H6": "1 O at 0.97 Å, facing 1 N at 2.03 Å (O–H···N 172°)", "H8": "1 O at 0.97 Å, facing 1 O at 1.93 Å (O–H···O 171°)"}, "lowest_mixture_of_other_formulas": [{"formula": "NH4CH2O2N", "space_group": "Ibam", "share_of_atoms": 0.519, "formation_energy_eV_per_atom": -0.731, "structure_is_from": "the Materials Project"}, {"formula": "C", "share_of_atoms": 0.17}, {"formula": "C3H6N6", "space_group": "P2_1/c", "share_of_atoms": 0.141, "formation_energy_eV_per_atom": -0.23}, {"formula": "ZnCO3", "space_group": "R-3c", "share_of_atoms": 0.094, "formation_energy_eV_per_atom": -1.623, "structure_is_from": "the Materials Project"}, {"formula": "N2", "space_group": "P4_2/mnm", "share_of_atoms": 0.075, "formation_energy_eV_per_atom": -0.047, "structure_is_from": "the Materials Project"}], "energy_above_that_mixture_meV_per_atom": 236}, "structure": {"cell": {"a": 7.352, "b": 8.437, "c": 8.569, "alpha": 74.46, "beta": 84.52, "gamma": 88.32}, "sites": [["Zn", "1a", 0, 0, 0], ["C", "2i", 0.0169, 0.8627, 0.3723], ["C", "2i", 0.0646, 0.7583, 0.5178], ["C", "2i", 0.1739, 0.6992, 0.2327], ["C", "2i", 0.2152, 0.5924, 0.3802], ["C", "2i", 0.3089, 0.4376, 0.3836], ["C", "2i", 0.3311, 0.8564, 0.842], ["C", "2i", 0.4692, 0.117, 0.2256], ["O", "2i", 0.0867, 0.1989, 0.0714], ["O", "2i", 0.2541, 0.7259, 0.842], ["O", "2i", 0.2628, 0.973, 0.8944], ["O", "2i", 0.3218, 0.3835, 0.8535], ["N", "2i", 0.0736, 0.8336, 0.2299], ["N", "2i", 0.1627, 0.6225, 0.5229], ["N", "2i", 0.3333, 0.376, 0.2553], ["N", "2i", 0.3679, 0.3333, 0.5184], ["N", "2i", 0.4072, 0.2319, 0.3181], ["N", "2i", 0.4312, 0.2036, 0.4748], ["H", "2i", 0.0705, 0.0311, 0.6314], ["H", "2i", -0.0274, 0.2559, 0.0949], ["H", "2i", 0.019, 0.7817, 0.6338], ["H", "2i", 0.1686, 0.2766, 0.987], ["H", "2i", 0.2203, 0.6739, 0.118], ["H", "2i", 0.3251, 0.3693, 0.7441], ["H", "2i", 0.384, 0.1326, 0.1253], ["H", "2i", 0.3101, 0.5014, 0.8407], ["H", "2i", 0.4538, -0.0065, 0.3064]], "relaxed_in": "r²SCAN+rVV10", "before_relaxation": {"source": "a measured one from the Crystallography Open Database", "space_group": "P-1", "cell": {"a": 7.34, "b": 8.753, "c": 9.121, "alpha": 72.84, "beta": 82.81, "gamma": 86.4}, "sites": [["Zn", "1a", 0, 0, 0], ["C", "2i", 0.0463, 0.8701, 0.3522], ["C", "2i", 0.0966, 0.7669, 0.4888], ["C", "2i", 0.1722, 0.6927, 0.2264], ["C", "2i", 0.2164, 0.5895, 0.3651], ["C", "2i", 0.3033, 0.4322, 0.3732], ["C", "2i", 0.3236, 0.8608, 0.8312], ["C", "2i", 0.4752, 0.1165, 0.233], ["O", "2i", 0.0994, 0.1917, 0.0564], ["O", "2i", 0.2418, 0.7432, 0.8241], ["O", "2i", 0.2572, 0.9694, 0.8891], ["O", "2i", 0.2961, 0.4022, 0.8259], ["N", "2i", 0.0863, 0.8336, 0.2191], ["N", "2i", 0.1788, 0.6251, 0.4983], ["N", "2i", 0.3342, 0.3724, 0.2536], ["N", "2i", 0.3546, 0.3296, 0.505], ["N", "2i", 0.4071, 0.2295, 0.3184], ["N", "2i", 0.4221, 0.2009, 0.4669], ["H", "2i", 0.0159, 0.0342, 0.6471], ["H", "2i", 0.0223, 0.2587, 0.0817], ["H", "2i", 0.0717, 0.7982, 0.5784], ["H", "2i", 0.0973, 0.2468, 0.9627], ["H", "2i", 0.2029, 0.6634, 0.1361], ["H", "2i", 0.287, 0.3802, 0.7425], ["H", "2i", 0.4022, 0.1294, 0.1483], ["H", "2i", 0.4073, 0.4252, 0.8248], ["H", "2i", 0.46, 0.0084, 0.3007]]}}, "measured": ["The calculation began from the structure of COD 1563044 (Yang et al., Journal of Solid State Chemistry, 2012, doi:10.1016/j.jssc.2011.11.017)."], "notes_on_the_results": {"notes": ["DFT reaches this structure both by itself and after a learned potential has taken the relaxation's first steps. No distortion of lower symmetry was looked for, except any that an order of spins or orbitals brings, so the crystal may be unstable against one.", "Its volume ends 8% smaller and its cell's c ends 6% shorter than in the measured structure from which it began. The calculation leaves out thermal and zero-point expansion.", "The strongest bonds, judged by their lengths, form chains and separate H₂O groups, and the shortest contact between those is O–H at 1.63 Å. Between atoms other than H it is O–O at 2.62 Å.", "No moments survive from a start with parallel spins.", "The band gap is indirect, from the zone-boundary point k = (0, 0, 0.5) to the zone-boundary point k = (0, 0.5, 0.5). The least direct gap lies at a point near k = (0.04, 0.25, 0.45). Here k is in the reciprocal axes of the conventional cell."]}, "run_times": {"relaxation_and_ground_state": ["The learned potential PET-MAD, first guess at the structure, which DFT may not use (53 atoms): 81 s on 4 vCPUs (AMD EPYC).", "r²SCAN+rVV10 single point, 2 runs (53 atoms, spin-polarised): 13 s (18 k-points) and 20 s (24 k-points) on 16 vCPUs (AMD EPYC).", "r²SCAN+rVV10 relaxation, 5 runs (53 atoms): from 11 s (18 k-points, 3 steps) to 90 s (24 k-points, 20 steps) on 16 vCPUs (AMD EPYC), summing to 2.9 min.", "r²SCAN+rVV10 single point with band energies, 3 runs (53 atoms, 18 k-points): from 12 s (bands at 15 k-points) to 29 s (bands at 107 k-points) on 16 vCPUs (AMD EPYC), summing to 56 s.", "Together these used 75 vCPU-minutes."]}}